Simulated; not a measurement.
{"material": "amorphous SiO₂/largely crystalline HfO₂ with an oxide layer of 50% La and 50% Tm", "family": "dipole layers between amorphous silica and largely crystalline hafnia", "design": {"dopant": "La", "codopant": "Tm", "share": 50}, "added_cations_1e14_per_cm2": {"La": 3.63, "Tm": 3.63}, "method": "Learned potentials made this structure. NEP89 quenched the two films, and PET-MAD relaxed them, and then, with every mass set to 25 u, melted the middle of the stack at 5000 K, held it at 3200 K for 4.5 ps, cooled it to 1400 K in 9 ps and then to 100 K, and relaxed it. r²SCAN in our DFT code at 500 eV (PAW, Γ point, dipole correction) then relaxed it for up to 12 steps, towards 0.12 eV/Å. Atoms tagged 0 stayed where the potentials put them, and those tagged 2 moved as one body. The undoped stacks' and crystalline oxides' values were calculated beforehand in our DFT code, with the same PAW files. A threshold shift is the vacuum step of a blank, which is the same stack with a layer of HfO₂, less this stack's. The learned potential is poor for open 4f shells, so it melted Lu in place of Tm, and only the DFT relaxation tells the two apart. There Tm is trivalent, with its 4f electrons held in the core, so their levels are left out of the gap.", "check_against_measurements": "This method missed its check: for six elements, differences between mean shifts were 0.32 V off, where 0.25 was allowed and predicting no change gives 0.44. That supports a large change's direction, and not its size. The other quantities are unchecked. No measured shift was compared for Tm.", "limits": "There is no silicon channel, gate metal or fixed charge, and the layer was put at the interface by hand. The potentials have no explicit long-range electrostatics. PET-MAD's energies favour large dipoles more than r²SCAN's do, so it probably exaggerates differences between layers. The slab's free faces can set its gap. The melt's height is fixed by an assumed volume for each oxide, which the added thickness mostly repeats.", "note": "This is one small glass. Its step scatters from glass to glass by 0.6 to 1.2 V, depending on the layer, so only the mean of many is a prediction. A state's shares are as our DFT code divides it among the atoms, and another division would give other shares.", "caution": "Some of these results are doubtful; see the notes after them.", "zero_of_the_shifts": "The blank only adds HfO₂ to HfO₂, which should shift nothing, yet its vacuum step lies 0.26 ± 0.05 V from that of the stack with no layer, for an unknown cause. So the zero of these shifts is unsure by about that much, and those from the blank were mostly more negative than the measured ones.", "threshold_shift_of_all_cells_V": {"mean": -0.441, "standard_error": 0.075, "cells": 128, "mean_from_the_stack_with_no_layer": -0.177}, "r2SCAN": {"vacuum_step_hafnia_less_silica_eV": -0.783, "slab_gap_eV": 3.775, "highest_filled_state_shares": {"O": 0.95, "Si": 0.0, "Hf": 0.05, "La": 0.0, "Tm": 0.0}, "lowest_empty_state_shares": {"O": 0.39, "Si": 0.01, "Hf": 0.58, "La": 0.02, "Tm": 0.0}, "threshold_shift_V": -0.741, "largest_force_left_eV_per_angstrom": 1.395, "dopants": {"La": {"effective_coordination_number": 5.88, "oxygen_bond_angstrom": 2.448, "share_of_its_oxygens_on_Si": 0.52, "share_of_its_oxygens_on_Hf": 0.57}, "Tm": {"effective_coordination_number": 5.69, "oxygen_bond_angstrom": 2.246, "share_of_its_oxygens_on_Si": 0.38, "share_of_its_oxygens_on_Hf": 0.62}}, "Si_O_Si_bridges": 39, "oxygens_on_one_Si": 18, "O_O_bonds": 0}, "structure_from_the_learned_potentials": {"cell_angstrom": [10.5, 10.5, 29.0], "elements": "O Si Si O O O Si O O O O Si O Si Si O Si Si O O O Si Si O O O O O O O O O Si O O O Si Si O O O Si O O O O Si O Si O Si O O O O Si O O Si Si O O Si Si O O Si O Si O O O Hf O O Hf O O Hf O O O Hf Hf Hf O O Hf O O Hf O O Hf O O O Hf O O O O O O Hf Hf O O O O O O O O O O O Hf Hf O O O O O O Hf Hf O O Hf O O Hf Hf Hf O O O O Hf O Hf Hf Hf O La La Tm O O Tm Tm O O O Tm O La O O O La O O", "tags": "11011110011110101111101110110111100101000000001100000110011111001001000012212211222112212211122211111112211121121222122111212212221122222111122111111111111111111111", "positions_angstrom": [[1.516, 2.455, 9.41], [1.583, 8.114, 9.43], [0.545, 3.571, 8.843], [3.512, 9.223, 12.861], [10.404, 4.398, 10.078], [0.311, 2.075, 12.785], [6.631, 2.782, 10.97], [4.433, 6.752, 5.256], [5.133, 9.379, 5.752], [0.568, 6.502, 11.501], [4.831, 5.463, 9.52], [9.827, 5.707, 10.827], [5.619, 5.15, 14.848], [8.955, 9.348, 6.893], [7.826, 5.381, 13.326], [5.259, 4.156, 5.312], [4.491, 8.967, 14.149], [0.943, 6.636, 16.074], [3.141, 5.279, 13.728], [6.493, 1.451, 10.035], [7.774, 2.394, 12.074], [8.358, 6.497, 8.147], [3.855, 8.87, 11.285], [8.004, 3.939, 14.134], [2.746, 3.752, 11.342], [4.256, 7.725, 7.694], [8.804, 6.457, 9.753], [9.093, 5.248, 12.225], [6.817, 6.023, 8.07], [5.319, 3.251, 11.721], [8.645, 1.315, 14.437], [0.065, 8.501, 9.953], [5.188, 0.688, 9.472], [9.848, 2.943, 7.869], [9.446, 10.3, 8.107], [4.542, 7.42, 11.313], [4.066, 5.213, 5.69], [2.744, 2.367, 10.49], [5.896, 3.523, 7.723], [5.955, 1.586, 5.797], [10.474, 4.151, 5.58], [6.244, 3.152, 6.177], [1.408, 8.662, 7.93], [2.59, 8.597, 5.689], [10.284, 9.016, 5.968], [8.441, 7.936, 7.467], [7.654, 2.388, 13.704], [10.274, 0.488, 10.601], [6.064, 0.06, 6.411], [7.864, 3.404, 5.99], [1.165, 8.214, 6.397], [2.559, 4.74, 5.243], [1.379, 4.453, 7.746], [8.107, 9.426, 10.142], [3.977, 1.767, 9.602], [1.242, 4.994, 6.194], [0.971, 6.608, 6.226], [2.451, 6.694, 9.246], [0.758, 0.829, 11.833], [9.565, 9.832, 9.685], [4.912, 9.887, 10.496], [7.038, 4.045, 9.945], [9.262, 3.897, 6.655], [3.867, 6.323, 8.483], [2.456, 8.961, 10.488], [5.434, 0.229, 7.911], [4.122, 8.143, 6.096], [8.07, 6.48, 14.493], [6.134, 4.733, 8.784], [9.126, 5.378, 7.296], [7.634, 10.082, 6.254], [3.843, 5.244, 7.29], [2.131, 2.424, 16.69], [5.549, 7.72, 21.94], [5.548, 10.443, 21.747], [10.497, 9.05, 17.414], [9.048, 7.719, 21.939], [7.3, 5.233, 23.702], [5.113, 1.661, 15.863], [9.367, 0.188, 17.939], [9.051, 10.443, 21.748], [0.298, 2.793, 23.752], [9.048, 3.94, 23.329], [9.212, 6.116, 18.988], [3.177, 9.531, 16.756], [3.798, 5.234, 23.702], [9.046, 2.469, 21.939], [1.368, 4.419, 19.892], [3.798, 8.042, 23.754], [7.298, 2.792, 23.757], [8.729, 10.061, 19.747], [0.106, 0.984, 20.205], [6.484, 1.25, 17.131], [9.05, 9.19, 23.33], [0.299, 8.042, 23.753], [0.299, 10.484, 23.704], [1.524, 2.475, 18.57], [1.946, 0.738, 19.579], [4.489, 6.788, 19.922], [6.062, 3.215, 18.986], [3.806, 3.318, 15.949], [1.682, 8.095, 16.418], [7.524, 1.244, 20.058], [0.297, 5.234, 23.702], [2.049, 3.94, 23.328], [3.918, 5.508, 15.59], [3.171, 4.4, 19.168], [1.915, 5.393, 16.418], [7.298, 10.482, 23.704], [7.347, 6.507, 19.82], [5.179, 5.811, 17.534], [9.05, 5.193, 21.744], [1.717, 9.725, 18.334], [2.049, 10.442, 21.747], [5.549, 5.194, 21.746], [5.549, 2.469, 21.941], [8.214, 4.908, 17.675], [5.549, 3.94, 23.329], [7.298, 6.605, 22.228], [0.529, 6.247, 20.043], [0.563, 6.593, 14.493], [10.149, 6.879, 17.078], [2.049, 2.468, 21.939], [9.54, 8.312, 19.056], [3.799, 2.793, 23.755], [3.798, 1.353, 22.23], [5.894, 7.751, 18.755], [7.299, 8.041, 23.756], [2.048, 5.193, 21.746], [2.049, 9.189, 23.33], [3.665, 1.065, 17.36], [10.015, 4.151, 19.205], [0.298, 6.604, 22.228], [5.549, 9.19, 23.33], [0.297, 1.354, 22.229], [2.048, 7.72, 21.937], [3.798, 10.484, 23.705], [3.766, 1.253, 20.15], [6.602, 5.783, 12.353], [5.034, 4.862, 19.389], [0.724, 2.812, 15.292], [7.298, 1.354, 22.23], [3.798, 6.605, 22.228], [0.12, 0.924, 14.61], [4.565, 9.176, 18.086], [7.785, 8.96, 15.046], [6.966, 8.083, 11.456], [0.185, 8.064, 12.977], [6.187, 1.999, 14.256], [5.979, 8.842, 13.574], [7.042, 5.794, 16.25], [5.582, 0.758, 19.132], [8.72, 8.497, 12.911], [1.681, 0.535, 15.942], [7.032, 7.775, 16.985], [4.504, 5.137, 12.027], [2.297, 1.102, 11.426], [8.315, 2.707, 18.364], [4.016, 7.85, 15.255], [0.72, 10.174, 13.012], [4.398, 10.309, 15.156], [1.087, 4.358, 13.259], [6.87, 9.358, 19.45], [9.984, 9.546, 15.462]]}, "structure_after_r2SCAN": {"cell_angstrom": [10.5, 10.5, 29.0], "elements": "O Si Si O O O Si O O O O Si O Si Si O Si Si O O O Si Si O O O O O O O O O Si O O O Si Si O O O Si O O O O Si O Si O Si O O O O Si O O Si Si O O Si Si O O Si O Si O O O Hf O O Hf O O Hf O O O Hf Hf Hf O O Hf O O Hf O O Hf O O O Hf O O O O O O Hf Hf O O O O O O O O O O O Hf Hf O O O O O O Hf Hf O O Hf O O Hf Hf Hf O O O O Hf O Hf Hf Hf O La La Tm O O Tm Tm O O O Tm O La O O O La O O", "tags": "11011110011110101111101110110111100101000000001100000110011111001001000012212211222112212211122211111112211121121222122111212212221122222111122111111111111111111111", "positions_angstrom": [[1.503, 2.436, 9.395], [1.576, 8.099, 9.405], [0.545, 3.571, 8.843], [3.542, 9.366, 12.72], [10.603, 4.546, 10.058], [0.325, 2.015, 12.564], [6.682, 2.813, 10.942], [4.433, 6.752, 5.256], [5.133, 9.379, 5.752], [0.212, 6.634, 11.75], [4.825, 5.451, 9.515], [9.764, 5.726, 10.794], [5.478, 5.847, 14.397], [8.955, 9.348, 6.893], [7.839, 5.406, 12.996], [5.259, 4.156, 5.312], [4.381, 9.111, 14.07], [0.84, 6.551, 16.163], [3.002, 5.389, 13.607], [6.506, 1.478, 10.028], [7.837, 2.377, 12.029], [8.358, 6.497, 8.147], [3.841, 8.924, 11.184], [7.626, 4.113, 14.018], [2.818, 3.75, 11.272], [4.256, 7.725, 7.694], [8.779, 6.442, 9.724], [9.006, 4.859, 11.969], [6.817, 6.023, 8.07], [5.437, 3.349, 11.762], [8.688, 1.696, 14.542], [0.039, 8.383, 9.862], [5.207, 0.731, 9.444], [9.848, 2.943, 7.869], [9.446, 10.3, 8.107], [4.53, 7.482, 11.269], [4.066, 5.213, 5.69], [2.764, 2.366, 10.435], [5.896, 3.523, 7.723], [5.955, 1.586, 5.797], [10.474, 4.151, 5.58], [6.244, 3.152, 6.177], [1.408, 8.662, 7.93], [2.59, 8.597, 5.689], [10.284, 9.016, 5.968], [8.441, 7.936, 7.467], [7.594, 2.51, 13.623], [10.367, 0.387, 10.484], [6.064, 0.06, 6.411], [7.864, 3.404, 5.99], [1.165, 8.214, 6.397], [2.559, 4.74, 5.243], [1.379, 4.453, 7.746], [8.11, 9.384, 10.103], [4.01, 1.825, 9.535], [1.242, 4.994, 6.194], [0.971, 6.608, 6.226], [2.447, 6.678, 9.261], [0.835, 0.707, 11.711], [9.578, 9.738, 9.65], [4.925, 9.935, 10.445], [7.086, 4.035, 9.894], [9.262, 3.897, 6.655], [3.867, 6.323, 8.483], [2.456, 9.014, 10.384], [5.434, 0.229, 7.911], [4.122, 8.143, 6.096], [8.381, 6.629, 13.928], [6.134, 4.733, 8.784], [9.126, 5.378, 7.296], [7.634, 10.082, 6.254], [3.843, 5.244, 7.29], [2.076, 2.851, 16.337], [5.256, 8.051, 21.388], [5.255, 10.774, 21.194], [10.253, 9.041, 17.168], [8.756, 8.05, 21.386], [7.008, 5.564, 23.149], [4.923, 1.836, 15.629], [9.002, 0.225, 17.391], [8.758, 10.774, 21.195], [0.005, 3.124, 23.199], [8.756, 4.271, 22.776], [8.878, 6.262, 18.783], [2.869, 9.724, 16.476], [3.505, 5.565, 23.149], [8.754, 2.8, 21.386], [1.308, 4.936, 19.131], [3.505, 8.373, 23.201], [7.005, 3.123, 23.205], [8.394, 10.271, 19.268], [-0.24, 1.292, 19.627], [6.329, 1.286, 16.789], [8.757, 9.52, 22.778], [0.006, 8.373, 23.201], [0.007, 10.815, 23.152], [1.26, 2.859, 18.11], [1.637, 1.102, 19.104], [4.084, 7.028, 19.411], [5.954, 3.457, 18.438], [3.844, 3.636, 15.621], [1.547, 8.026, 16.498], [7.265, 1.504, 19.547], [0.005, 5.565, 23.149], [1.756, 4.27, 22.776], [3.857, 5.77, 15.411], [3.245, 4.395, 18.969], [1.767, 5.347, 16.846], [7.006, 10.813, 23.152], [6.913, 6.682, 19.456], [5.112, 6.107, 17.134], [8.758, 5.524, 21.192], [1.378, 10.034, 17.945], [1.757, 10.773, 21.194], [5.256, 5.525, 21.193], [5.256, 2.8, 21.389], [7.934, 5.19, 17.334], [5.256, 4.271, 22.776], [7.005, 6.936, 21.676], [0.333, 6.656, 19.489], [0.658, 6.412, 14.578], [9.886, 6.897, 16.882], [1.756, 2.799, 21.387], [9.14, 8.467, 18.742], [3.506, 3.124, 23.202], [3.506, 1.684, 21.677], [5.546, 7.999, 18.345], [7.006, 8.372, 23.203], [1.755, 5.524, 21.193], [1.756, 9.52, 22.777], [3.493, 1.402, 17.06], [9.821, 4.407, 18.921], [0.005, 6.935, 21.675], [5.257, 9.521, 22.778], [0.004, 1.685, 21.676], [1.756, 8.051, 21.385], [3.506, 10.814, 23.153], [3.461, 1.57, 19.659], [6.677, 5.927, 12.024], [5.028, 5.091, 19.054], [0.707, 3.067, 14.92], [7.005, 1.685, 21.678], [3.505, 6.936, 21.675], [0.127, 1.065, 14.364], [4.262, 9.496, 17.801], [7.474, 10.046, 15.196], [6.974, 8.332, 11.656], [-0.329, 8.137, 13.466], [6.21, 1.825, 14.091], [5.903, 8.854, 13.781], [7.081, 6.31, 15.777], [5.287, 0.95, 18.792], [8.445, 9.269, 13.11], [1.646, 0.837, 15.618], [6.856, 8.2, 16.645], [4.562, 5.264, 12.04], [2.372, 1.071, 11.356], [8.193, 2.93, 17.93], [3.666, 8.081, 15.128], [0.733, 10.1, 12.92], [4.23, 10.496, 14.979], [1.045, 4.441, 12.891], [6.551, 9.564, 19.105], [9.97, 9.526, 15.193]]}, "notes_on_the_results": {"known_limit": "Where our DFT code holds a lanthanide's 4f shell in the core, it uses pslibrary's PAW files with an added f projector. That projector was set by agreement with VASP, so a repeat in VASP isn't wholly independent. "}, "run_times": ["melt and quench of 2 cells with the learned potential PET-MAD, 64 runs (164 atoms): 2,121 to 5,505 s each on 4 vCPUs (AMD EPYC, Intel Xeon).", "r²SCAN relaxation in our DFT code, 128 runs (164 atoms): 119 to 1,366 s each on 16 vCPUs (AMD EPYC, Intel Xeon).", "HSE06 single point in our DFT code, 4 runs (164 atoms): 464 to 1,400 s each on 16 vCPUs (AMD EPYC, Intel Xeon)."]}